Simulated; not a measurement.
{"formula": "CoNi2Ir", "space_group": "P2/m", "property": "plasma frequency and Fermi velocity", "method": {"name": "r²SCAN", "program": "The DFT code and BoltzTraP2 26.3.1", "known_error": "In our tests on 28 metals, its plasma frequencies missed the measured ones by 13% in the median and were mostly too high, most of all in the magnets Fe and FeSn, at 1.7 and 2.6 times the measured."}, "notes": ["BoltzTraP2 interpolated the bands from 1162 irreducible k-points. The sums over the Fermi surface are at 300 K, without spin–orbit coupling. The plasma frequency is Drude's, unscreened. All electrons are taken to have one mean free path λ, which isn't calculated. Correlations that make electrons heavier are left out.", "These are the figures of the magnetic order that is given, and can change much with that order.", "The remaining notes are on the crystal's structure and ground state.", "r²SCAN puts the magnetic metals Cr, Fe and Co too low in energy beside many of their compounds, so one that has been made can seem unstable, most of all where that element is among its competing phases.", "r²SCAN can give a metal moments that are too large, or that the real one lacks, and can choose the wrong order."], "values": {"plasma_frequency_eV": 6.13, "rms_fermi_velocity_1e5_m_per_s": 4.22, "resistivity_times_mean_free_path_1e-16_ohm_m2": 6.2, "lowest_plasma_frequency_eV": 5.3, "highest_plasma_frequency_eV": 7.11, "resistivity_times_mean_free_path_along_best_axis_1e-16_ohm_m2": 4.61, "resistivity_times_mean_free_path_along_worst_axis_1e-16_ohm_m2": 8.54, "spin_polarisation_of_current_percent": 13}, "structure": {"cell": {"a": 4.371, "b": 2.581, "c": 4.383, "beta": 108.24}, "sites": [["Co", "1a", 0, 0, 0], ["Ni", "1f", 0, 0.5, 0.5], ["Ni", "1g", 0.5, 0, 0.5], ["Ir", "1e", 0.5, 0.5, 0]], "relaxed_in": "r²SCAN", "starting_structure": "a calculated one from the Alexandria database"}, "ground_state": {"method": "r²SCAN", "program": "dft", "energy_above_hull_meV_per_atom": 43, "magnetic_order": "ferromagnetic"}, "notes_on_the_results": {"notes": ["The plasma frequency is 7.11 eV along b, 5.85 at 14° from a and 5.30 at 14° from the normal to the ab plane, with a root mean square of 6.13.", "The resistivity times λ is 4.61 × 10⁻¹⁶ Ω m² along b, 6.69 at 3° from a and 8.54 at 3° from the normal to the ab plane, with a harmonic mean of 6.20.", "The mean plasma frequency is 4.62 eV for the majority spin and 4.04 eV for the minority spin, which add in squares. In these sums the two spins have 0.23 and 0.71 states per eV and atom, with root-mean-square velocities of 6.41 and 3.20 × 10⁵ m/s. With one relaxation time, the current's spin polarisation is 13%, in favour of the majority spin."]}, "run_times": {"this_property": ["r²SCAN single point with band energies, 4 runs (4 atoms, 4,290 k-points, spin-polarised): from 21 s (bands at 410 k-points) to 28 s (bands at 581 k-points) on 16 vCPUs (AMD EPYC), summing to 93 s.", "BoltzTraP2, band interpolation and Boltzmann transport, 2 runs (4 atoms, 16 bands): 27 s (410 irreducible k-points) and 39 s (1,162 irreducible k-points) on 4 vCPUs (AMD EPYC).", "Together these used 29 vCPU-minutes."]}}